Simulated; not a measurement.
{"formula": "Sc4Zr", "space_group": "I4/m", "property": "relaxed structure and formation energy", "method": {"name": "r²SCAN", "program": "dft", "known_error": "On alloys and other crystals with few anions or none in our tests, it missed measured formation enthalpies by 0.05 eV per atom and volumes by 1.5% on average. Its competing phases and elements may have used any of our builds. Put on one zero, their energies agreed within 0.13 meV per atom in nine of ten, but about one magnetic run in fifty ended in another state."}, "notes": ["A learned potential took the relaxation's first steps, and DFT finished it. No distortion of lower symmetry was looked for, except any that an order of spins or orbitals brings, so the crystal may be unstable against one.", "The hull is built from a list of measured and predicted phases of these elements, in the same method. Most of those were relaxed by a learned potential and then loosely by DFT, which in a few left the potential's cell as it was.", "In our tests the cohesive energies of 22 transition metals missed by 0.4 eV per atom on average, and a compound carries its elements' errors in proportion.", "The states at the Fermi level are averaged over about 0.1 eV.", "The formation energy is relative to hcp Sc (ferromagnetic in r²SCAN, unlike the real metal; the moments lower that metal by about 40 meV per Sc atom) and ω-Zr (lower in r²SCAN than its usual form).", "Our list of phases has no other structure of this formula, so none was compared."], "caution": "Some of these results are doubtful; see the notes after them.", "structure": {"cell": {"a": 7.298, "c": 4.593}, "sites": [["Sc", "8h", 0.2059, 0.3979, 0], ["Zr", "2a", 0, 0, 0]], "relaxed_in": "r²SCAN", "before_relaxation": {"source": "a calculated one from the Alexandria database", "space_group": "I4/m", "cell": {"a": 7.252, "c": 4.546}, "sites": [["Sc", "8h", 0.2064, 0.3978, 0], ["Zr", "2a", 0, 0, 0]]}}, "values": {"formation_energy_eV_per_atom": 0.071, "energy_above_hull_meV_per_atom": 75, "cohesive_energy_eV_per_atom": 4.29, "band_gap_eV": 0.0, "states_at_fermi_level_per_eV_per_atom": 1.23, "unenhanced_sommerfeld_coefficient_mJ_per_K2_per_mol_of_atoms": 2.91, "density_g_per_cm3": 3.68, "volume_Å3_per_atom": 24.46, "magnetic_order": "ferrimagnetic", "kind_of_order_is_decided_in_this_method": false, "net_moment_μB_per_formula_unit": 0.11, "dimensions_of_bonding": 3, "is_polar": false, "nearest_neighbours_Å": {"Sc–Sc": 3.21, "Sc–Zr": 3.23}, "neighbours": {"Sc": "9 Sc at 3.21 to 3.35 Å and 3 Zr (2 at 3.23 and 1 at 3.27 Å) [cuboctahedron]", "Zr": "12 Sc (8 at 3.23 and 4 at 3.27 Å) [cuboctahedron]"}, "lowest_mixture_of_other_formulas": [{"formula": "Sc", "share_of_atoms": 0.775}, {"formula": "ScZr8", "space_group": "P6/mmm", "share_of_atoms": 0.225, "formation_energy_eV_per_atom": -0.02, "structure_is_by_analogy": true}], "energy_above_that_mixture_meV_per_atom": 75}, "notes_on_the_results": {"notes": ["The relaxed crystal is itself among the listed phases, one from Alexandria.", "The magnetic order is undecided, since the lowest states are too close to rank with confidence. DFT often gives a metal weak moments that the real one lacks, so this one's may not be real."]}, "run_times": {"relaxation_and_ground_state": ["The learned potential PET-MAD, first guess at the structure, which DFT may not use (5 atoms): 13 s on 4 vCPUs (AMD EPYC).", "r²SCAN single point, 6 runs: from 7 s (5 atoms, 360 k-points, light settings) to 34 s (5 atoms, 768 k-points, spin-polarised) on 4 vCPUs (AMD EPYC), summing to 1.9 min.", "r²SCAN single point, 2 runs (10 atoms, 180 k-points, spin-polarised, light settings): 11 to 19 s each on 16 vCPUs (AMD EPYC).", "r²SCAN relaxation (5 atoms, 320 k-points, spin-polarised, 4 steps): 9 s on 16 vCPUs (AMD EPYC).", "r²SCAN relaxation (5 atoms, 320 k-points, 4 steps): 12 s on 4 vCPUs (AMD EPYC).", "r²SCAN single point with band energies (5 atoms, 768 k-points, bands at 282 k-points, spin-polarised): 18 s on 16 vCPUs (AMD EPYC).", "Together these used 24 vCPU-minutes."]}}